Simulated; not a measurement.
{"material": "amorphous Al₅₂B₄₈ oxynitride with 49% N", "family": "silicate glasses and oxynitrides", "design": {"base": "Al", "second": "B", "second_percent": 48, "third": null, "third_percent": 0, "fourth": null, "fourth_percent": 0, "nitrogen": 49}, "nominal_atomic_percent": {"Al": 23.58, "B": 21.77, "N": 26.78, "O": 27.87}, "method": "One cell of this glass, which learned potentials quenched from the melt and DFT then relaxed. One cell's values scatter about the glass's. Springs kept the hot anions from pairing. So fast a quench leaves more disorder than a real glass has, and the composition may really crystallise or unmix. VASP then calculated the cells in r²SCAN+rVV10 at one k-point, without spin. A cell counts as relaxed if no force is over 0.15 eV/Å. A learned potential proposes how the ions follow a strain or a field, and directions in which it slides are pinned. That can leave one cell's modulus a fifth too high. The moduli are Voigt's averages, an upper bound. Neighbours are counted within 1.32 times the cation's usual distance to its three nearest anions, and their means are over the cations. The mean bond length averages each kind of bond's median. The formation energy is from the elements' crystals and molecules, whose runs had their own cutoff and k-meshes, with no correction. The electrons' responses are plain r²SCAN's. The spectrum is of independent electrons on a finer mesh, with the empty bands raised by HSE06's shift. Tauc's line is fitted where α is 30,000 to 200,000 per cm, and no gap is given where it ends well below the cells' lowest transitions. The index is at 633 nm, from ε∞ in a finite field, with that spectrum's dispersion.", "check_against_measurements": {"summary": "Against measurements on dense films and bulk glasses of oxides and oxynitrides, this method's mean error, and its root-mean-square error in a change, were: density 1% low and 5% (45 cases); Young's modulus 18% low and 21% (29 cases); index 1% high and 3% (34 cases); dielectric constant κ 3% low and 37% (76 cases); Tauc gap 13% low and 23% (31 cases, and 1 with no value). Over amorphous materials of all sorts, they were 1% high and 2% for 50 bond lengths, and 1% high and 13% for 53 coordination numbers. No formation energy or thermal conductivity was compared.", "properties": {"density": {"bar": "met", "least_change_taken_as_resolved": "12%"}, "Young's modulus": {"bar": "missed, with an error in a change of 21% (23% among films), against a bar of 11% and 64% for predicting no change", "least_change_taken_as_resolved": "26%"}, "refractive index": {"bar": "missed, with an error in a change of 4.1% among films, against a bar of 3.5% and 19% for predicting no change", "least_change_taken_as_resolved": "7%"}, "dielectric constant κ": {"bar": "missed, with an error in a change of 37% (45% among films), against a bar of 15% and 90% for predicting no change", "least_change_taken_as_resolved": "45%"}, "Tauc gap": {"bar": "missed, with an error in a change of 23%, against a bar of 9% and 39% for predicting no change", "least_change_taken_as_resolved": "26%"}, "mean bond length": {"bar": "missed, with an error in a change of 2.7% among films, against a bar of 2% and 22% for predicting no change", "least_change_taken_as_resolved": "4%"}, "mean coordination number": {"bar": "missed, with an error in a change of 13% (15% among films), against a bar of 10% and 69% for predicting no change", "least_change_taken_as_resolved": "17%"}}}, "atoms_in_the_cell": {"Al": 23, "B": 21, "N": 26, "O": 27}, "density_g_per_cm3": 2.648, "youngs_modulus_gpa": 134.063, "mean_coordination": 3.682, "mean_bond_length_angstrom": 1.684, "formation_energy_ev_per_atom": -1.955, "static_dielectric_constant": 7.229, "refractive_index": 1.807, "tauc_gap_ev": 4.721, "bulk_modulus_gpa": 95.646, "shear_modulus_gpa": 52.931, "electronic_dielectric_constant": 3.184, "hse06_gap_between_levels_at_gamma_ev": 4.382, "failures": [], "structure_from_the_learned_potential": {"cubic_cell_side_angstrom": 10.11, "positions_angstrom": {"Al": [[4.329, 7.0, 9.266], [8.952, 5.854, 8.618], [9.336, 4.267, 0.646], [10.109, 1.551, 9.739], [0.154, 5.896, 3.277], [4.687, 8.836, 7.056], [5.395, 2.004, 10.013], [3.901, 6.028, 6.635], [2.281, 0.497, 5.297], [7.293, 3.443, 8.268], [9.915, 8.791, 4.524], [8.722, 8.669, 2.163], [9.84, 4.59, 6.307], [7.215, 0.151, 8.644], [1.509, 5.486, 9.086], [6.255, 5.856, 4.657], [7.449, 3.282, 5.316], [5.266, 5.565, 1.62], [0.077, 9.588, 7.45], [2.902, 3.802, 2.738], [2.899, 7.927, 4.5], [7.61, 8.131, 6.477], [5.849, 8.147, 3.469]], "B": [[4.741, 4.485, 8.719], [6.382, 0.272, 2.41], [7.755, 4.604, 2.934], [2.271, 8.226, 9.192], [4.739, 9.956, 4.384], [1.822, 5.288, 4.752], [3.181, 3.864, 0.381], [0.239, 6.957, 0.847], [4.368, 9.725, 9.638], [6.076, 8.355, 0.707], [2.406, 6.26, 1.206], [1.267, 2.938, 4.543], [0.689, 2.086, 6.976], [3.965, 3.99, 5.304], [6.515, 2.811, 1.974], [2.759, 1.409, 0.551], [8.83, 0.97, 3.666], [6.419, 6.103, 7.808], [4.735, 1.811, 5.899], [9.923, 8.932, 9.611], [6.741, 1.3, 4.643]], "N": [[1.2, 6.558, 1.873], [7.632, 4.769, 4.332], [4.008, 0.804, 0.129], [6.686, 1.839, 8.771], [3.4, 5.132, 1.472], [1.002, 8.665, 8.755], [6.008, 4.777, 8.14], [5.584, 7.057, 0.501], [6.085, 0.268, 3.881], [9.642, 8.231, 0.691], [4.162, 0.405, 5.662], [3.679, 8.775, 8.774], [9.41, 10.027, 3.172], [6.736, 8.952, 1.949], [9.174, 8.943, 6.135], [2.561, 6.97, 9.959], [9.113, 10.061, 9.02], [1.406, 4.124, 3.761], [6.098, 2.078, 5.622], [6.328, 1.523, 1.686], [4.5, 3.624, 9.802], [10.032, 5.904, 10.071], [4.194, 8.872, 3.689], [6.633, 4.145, 2.033], [8.065, 1.855, 4.299], [7.71, 6.646, 7.58]], "O": [[0.372, 5.388, 7.696], [6.457, 9.345, 7.244], [0.637, 3.028, 5.882], [5.019, 5.09, 5.64], [8.32, 3.742, 6.76], [0.189, 2.395, 8.144], [9.505, 2.588, 0.837], [2.96, 2.626, 1.356], [1.994, 3.996, 9.777], [2.396, 6.368, 4.076], [3.888, 2.834, 6.202], [2.711, 4.851, 5.825], [5.3, 7.024, 7.635], [1.574, 9.071, 4.751], [0.381, 5.716, 5.117], [1.562, 0.987, 0.183], [9.291, 7.477, 3.43], [8.957, 4.923, 2.325], [6.603, 7.585, 5.057], [4.1, 3.668, 3.969], [1.179, 0.811, 6.7], [8.276, 4.379, 9.357], [3.539, 7.709, 6.166], [5.859, 9.383, 9.802], [1.802, 1.76, 4.213], [3.647, 5.402, 8.311], [5.595, 6.42, 3.13]]}}, "structure_relaxed_by_dft": {"cubic_cell_side_angstrom": 10.101, "positions_angstrom": {"Al": [[4.312, 7.006, 9.256], [8.958, 5.848, 8.599], [9.321, 4.267, 0.643], [10.09, 1.539, 9.747], [0.133, 5.904, 3.285], [4.682, 8.816, 7.036], [5.397, 1.994, 10.003], [3.893, 6.02, 6.633], [2.29, 0.492, 5.296], [7.294, 3.437, 8.256], [9.904, 8.802, 4.518], [8.708, 8.676, 2.165], [9.845, 4.593, 6.295], [7.205, 0.151, 8.628], [1.525, 5.461, 9.074], [6.255, 5.862, 4.666], [7.451, 3.292, 5.312], [5.26, 5.556, 1.632], [0.071, 9.597, 7.446], [2.912, 3.787, 2.739], [2.893, 7.919, 4.484], [7.6, 8.135, 6.469], [5.851, 8.139, 3.457]], "B": [[4.738, 4.472, 8.712], [6.357, 0.274, 2.391], [7.752, 4.609, 2.933], [2.246, 8.215, 9.187], [4.748, 9.944, 4.378], [1.837, 5.279, 4.731], [3.183, 3.856, 0.386], [0.231, 6.946, 0.85], [4.35, 9.723, 9.604], [6.078, 8.341, 0.694], [2.392, 6.247, 1.22], [1.275, 2.929, 4.54], [0.703, 2.088, 6.985], [3.971, 3.981, 5.312], [6.502, 2.808, 1.983], [2.746, 1.403, 0.565], [8.845, 1.019, 3.632], [6.415, 6.089, 7.799], [4.754, 1.8, 5.914], [9.9, 8.908, 9.602], [6.747, 1.308, 4.621]], "N": [[1.185, 6.536, 1.878], [7.639, 4.783, 4.328], [3.993, 0.802, 0.127], [6.67, 1.837, 8.744], [3.393, 5.12, 1.475], [0.983, 8.645, 8.729], [5.999, 4.763, 8.125], [5.578, 7.042, 0.497], [6.085, 0.278, 3.864], [9.62, 8.214, 0.695], [4.174, 0.4, 5.67], [3.661, 8.773, 8.754], [9.393, 10.036, 3.167], [6.73, 8.95, 1.935], [9.155, 8.964, 6.126], [2.552, 6.967, 9.956], [9.093, 10.048, 9.02], [1.416, 4.112, 3.759], [6.115, 2.071, 5.621], [6.302, 1.524, 1.666], [4.5, 3.617, 9.801], [10.03, 5.901, 10.055], [4.196, 8.862, 3.676], [6.63, 4.144, 2.035], [8.06, 1.9, 4.251], [7.705, 6.632, 7.558]], "O": [[0.392, 5.381, 7.687], [6.439, 9.329, 7.236], [0.65, 3.03, 5.889], [5.021, 5.087, 5.641], [8.329, 3.739, 6.753], [0.196, 2.383, 8.156], [9.459, 2.581, 0.849], [2.964, 2.613, 1.38], [1.991, 3.969, 9.774], [2.421, 6.355, 4.061], [3.901, 2.828, 6.215], [2.717, 4.843, 5.821], [5.285, 7.014, 7.629], [1.573, 9.065, 4.737], [0.38, 5.723, 5.104], [1.538, 0.974, 0.232], [9.275, 7.488, 3.43], [8.956, 4.929, 2.317], [6.59, 7.594, 5.055], [4.104, 3.652, 3.972], [1.202, 0.811, 6.707], [8.273, 4.374, 9.34], [3.523, 7.697, 6.155], [5.85, 9.381, 9.785], [1.787, 1.74, 4.213], [3.628, 5.398, 8.311], [5.6, 6.413, 3.132]]}}, "run_times": ["melt and quench on the learned potential PET-MAD-S 1.6 (with VASP's single points, to correct its pressure), 6 runs (97 atoms): 5,882 to 7,537 s each on 4 vCPUs (AMD EPYC).", "r²SCAN+rVV10 relaxation in VASP, 6 runs (97 atoms): 179 to 412 s each on 16 vCPUs (AMD EPYC, Intel Xeon).", "r²SCAN response to a field in VASP, 4 runs (97 atoms): 398 to 866 s each on 16 vCPUs (AMD EPYC, Intel Xeon).", "r²SCAN+rVV10 force constants in VASP, 4 runs (97 atoms): 290 to 599 s each on 16 vCPUs (AMD EPYC, Intel Xeon).", "r²SCAN+rVV10 elastic constants in VASP, 6 runs (97 atoms): 483 to 672 s each on 16 vCPUs (AMD EPYC, Intel Xeon).", "HSE06 levels in VASP, 4 runs (97 atoms): 75 to 105 s each on 16 vCPUs (AMD EPYC, Intel Xeon).", "r²SCAN optical spectrum in VASP, 4 runs (97 atoms): 196 to 360 s each on 16 vCPUs (AMD EPYC, Intel Xeon)."]}